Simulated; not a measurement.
{"formula": "Rb3BiO3", "space_group": "P2_13", "property": "piezoelectric response", "method": {"name": "r²SCAN, from the Berry phases and stresses of strained cells, the Born charges and the vibrations at Γ, at 0 K", "program": "dft", "known_error": "In our tests of r²SCAN on three crystals like wurtzite, d₃₃ was 2 to 20% from the measured one, and a soft crystal's coefficients, or those whose electrons' and atoms' parts largely cancel, can be much further off."}, "notes": ["The coefficients are the independent ones of one domain, in Voigt's notation, with x along a and y in the plane of a and b. e is for a held strain, and d for a free crystal. Both change sign in the inverted crystal.", "The values leave out spin–orbit coupling."], "caution": "The crystal's structure or ground state is in some doubt; see the notes after the results.", "values": {"largest_longitudinal_e_C_per_m2": 0.11, "largest_longitudinal_d_pC_per_N": 5.6, "largest_shear_d_pC_per_N": 9.6, "size_of_hydrostatic_d_pC_per_N": 0.0, "largest_longitudinal_g_mV_m_per_N": 82.4, "largest_thickness_coupling_k2_percent": 0.6, "largest_shear_thickness_coupling_k2_percent": 1.4, "largest_clamped_film_e31f_C_per_m2": 0.1, "largest_harvesting_figure_GPa": 0.16, "e_C_per_m2": {"e14": 0.1}, "d_pC_per_N": {"d14": 9.6}, "elastic_constants_GPa": {"C11": 28.7, "C12": 14.8, "C44": 10.0}}, "structure": {"cell": {"a": 8.784}, "sites": [["Rb", "4a", 0.0238, 0.0238, 0.0238], ["Rb", "4a", 0.2856, 0.2856, 0.2856], ["Rb", "4a", 0.7906, 0.7906, 0.7906], ["Bi", "4a", 0.5161, 0.5161, 0.5161], ["O", "12b", 0.0042, 0.214, 0.4405]], "relaxed_in": "r²SCAN", "starting_structure": "a calculated one from the Materials Project"}, "ground_state": {"method": "r²SCAN", "program": "dft", "energy_above_hull_meV_per_atom": 0, "magnetic_order": "none"}, "notes_on_the_results": {"notes": ["The longitudinal e is largest in size along [111], at +0.11 C/m². Of that, 0.00 comes from the electrons with the atoms held, and +0.11 from the atoms' shifts, to which the vibration at 145 cm⁻¹ (86% O and 12% Rb, by kinetic energy) gives +0.07.", "A plate's most nearly longitudinal thickness vibration has a coupling k² of up to 0.6%, with the plate's normal along [111]. Along it, the static permittivity with the cell held is 7.5, and the stiffness against stretching is 33 GPa. A shear thickness vibration's k² is up to 1.4%, with the normal along (x, y, z) = (0.71, 0.00, 0.71). Its motion is along (x, y, z) = (0.00, 1.00, 0.00), with an e of 0.10 C/m² in size and a stiffness at zero field of 10.0 GPa. The static permittivity along that normal is 7.5.", "In a film that its substrate holds in the plane, the transverse coefficient e₃₁,f, which is the charge on its faces for a stretch in the plane, is up to 0.10 C/m² in size, with the film's normal along (x, y, z) = (0.51, 0.51, 0.69). With that normal, e₃₁,f is −0.10 C/m² for a stretch along (x, y, z) = (0.71, −0.71, 0.00), against −0.08 for one across that. Of the −0.10, 0.00 comes from the electrons with the atoms held, and −0.10 from the atoms' shifts, to which the vibration at 145 cm⁻¹ (86% O and 12% Rb, by kinetic energy) gives −0.06. The harvesting figure e₃₁,f²/ε is up to 0.16 GPa, with the normal along (x, y, z) = (0.51, 0.51, 0.69), where the film's relative permittivity is 7.6.", "In size, the largest longitudinal d is 5.6 pC/N, along [111]. The largest voltage coefficient g of a plate with electrodes on its faces, which is d over the free crystal's permittivity, both along its normal, is 82.4 mV m/N, along [111]. The largest shear coefficient of any cut is 9.6 pC/N in size, with the field along [001], and the shear in the plane normal to the field. The crystal isn't polar, so an equal pressure on all sides gives no polarisation.", "The remaining notes are on the crystal's structure and ground state.", "Learned potentials relaxed some other structures of this formula and put them higher, and DFT didn't calculate them, so one may still be lower.", "Without spin–orbit coupling, a wide gap in r²SCAN of an oxide of Bi is typically within about 10% of the measured edge of absorption."]}, "run_times": {"this_property": ["r²SCAN DFPT Γ-point phonons, permittivity and Born charges with their ground state (28 atoms, 3×3×3 k-mesh, further k-points of its own for the field's response): 84 s on 16 vCPUs (AMD EPYC).", "r²SCAN single point with Berry-phase polarisation (28 atoms, 3×3×3 k-mesh): 28 s on 4 vCPUs (Intel Xeon).", "r²SCAN single point with Berry-phase polarisation, 2 runs (28 atoms, 3×3×3 k-mesh): 9 to 11 s each on 16 vCPUs (AMD EPYC).", "Together these used 30 vCPU-minutes."]}}